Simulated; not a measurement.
{"formula": "Cu2CdSnSe0.417S3.583", "space_group": "I-42m", "property": "random alloy", "of": {"alloy": "Cu2CdSn(Se1-xSx)4", "x": 0.896}, "method": {"name": "r²SCAN on a special quasirandom cell of 96 atoms, at 0 K and without the entropy of mixing; the gap is HSE06's without spin–orbit coupling, self-consistent on one k-point, plus what a dense mesh adds in the end members, and with degenerate band edges averaged", "program": "The DFT code, and icet 4.0 for the arrangement", "known_error": "In our tests on 80 compounds of Cu or Ag, HSE06 missed the measured gap by 0.35 eV on average, and was usually too narrow; in 15 alloys, mostly of tetrahedral semiconductors, its bowing was 0.2 eV off on average."}, "notes": ["The gap with spin–orbit coupling is HSE06's, less the 0.03 eV that the coupling takes from the end members' gaps in r²SCAN, in proportion.", "The distances are means over each shared site's 4 nearest atoms."], "structure": {"cell": {"a": 5.608, "c": 10.947}, "sites": [["Cu", "4d", 0, 0.5, 0.25], ["Cd", "2a", 0, 0, 0], ["Sn", "2b", 0, 0, 0.5], [{"Se": 0.104, "S": 0.896}, "8i", 0.2418, 0.2418, 0.3602]], "relaxed_in": "r²SCAN", "starting_structure": "one between the relaxed Cu2CdSnSe4 and Cu2CdSnS4, both begun in the structure of Cu2CdSnSe4, which is a measured one from the Crystallography Open Database"}, "values": {"band_gap_eV": 1.02, "band_gap_with_spin_orbit_eV": 0.99, "gap_type": "direct", "valence_top_at": "Γ", "conduction_bottom_at": "Γ", "bowing_at_this_x_eV": 0.01, "end_members_gaps_in_this_structure_eV": {"Cu2CdSnSe4": 0.61, "Cu2CdSnS4": 1.07}, "mixing_energy_meV_per_atom": 1.8, "interaction_parameter_eV_per_shared_site": 0.039, "formation_energy_eV_per_atom": -0.518, "density_g_per_cm3": 4.88, "volume_Å3_per_atom": 21.52, "volume_above_vegards_law_percent": 0.0, "mean_nearest_neighbour_distances_Å": {"Cu–Se": 2.45, "Cu–S": 2.31, "Cd–Se": 2.63, "Cd–S": 2.55, "Sn–Se": 2.54, "Sn–S": 2.44}}, "ground_state": {"method": "r²SCAN", "program": "dft", "energy_above_hull_meV_per_atom": 12}, "notes_on_the_results": {"notes": ["Among measured and predicted phases the hull is of Cu3SnS4 (I-42m), CdS (P6_3mc), SnSe (Pnma) and CdSe (P6_3mc), and lies 10 meV per atom below the end members in this structure, from which the mixing energy is taken.", "The structure is the supercell's average, in Cu2CdSnSe4's symmetry, and the atoms lie up to 0.22 Å from its sites. A learned potential took the relaxation's first steps, and DFT finished it.", "The formation energy is relative to fcc Cu, hcp Cd, grey Sn, orthorhombic S₈ and trigonal Se."]}, "run_times": {"this_property": ["r²SCAN single point, 5 runs (8 atoms): from 11 s (200 k-points, light settings) to 22 s (432 k-points) on 4 vCPUs (Intel Xeon), summing to 90 s.", "r²SCAN relaxation (8 atoms, 200 k-points, 4 steps): 31 s on 4 vCPUs (Intel Xeon).", "r²SCAN single point with band energies, 6 runs: from 15 s (8 atoms, 12 k-points, bands at 3 k-points) to 4.0 min (96 atoms, 1 k-point, bands at 5 k-points) on 4 vCPUs (Intel Xeon), summing to 6.0 min.", "r²SCAN single point with band energies (8 atoms, 245 k-points, bands at 336 k-points): 26 s on 16 vCPUs (Intel Xeon).", "r²SCAN single point with density of states (8 atoms, 5×5×5 k-mesh, 10×10×10 k-mesh for the density of states): 40 s on 4 vCPUs (Intel Xeon).", "r²SCAN+SOC single point with density of states (8 atoms, 5×5×5 k-mesh, 10×10×10 k-mesh for the density of states): 2.6 min on 16 vCPUs (Intel Xeon).", "r²SCAN+SOC single point with band energies (8 atoms, 5×5×5 k-mesh, bands at 10 k-points): 56 s on 16 vCPUs (Intel Xeon).", "r²SCAN+SOC single point with band energies, 2 runs (8 atoms, 12 k-points, bands at 3 k-points): 39 to 55 s each on 4 vCPUs (Intel Xeon).", "The learned potential PET-MAD, first guess at the structure, which DFT may not use (8 atoms): 13 s on 4 vCPUs (AMD EPYC).", "r²SCAN single point, 7 runs (8 atoms): from 7 s (75 k-points, light settings) to 11 s (245 k-points) on 4 vCPUs (AMD EPYC), summing to 61 s.", "r²SCAN relaxation (8 atoms, 147 k-points, 4 steps): 10 s on 4 vCPUs (AMD EPYC).", "r²SCAN relaxation (96 atoms, 2×2×2 k-mesh, 4 steps): 2.0 min on 16 vCPUs (AMD EPYC).", "r²SCAN single point with band energies, 2 runs (8 atoms, 147 k-points): 10 s (bands at 3 k-points) and 23 s (bands at 90 k-points) on 4 vCPUs (AMD EPYC).", "The learned potential PET-MAD, relaxations of the shaken end members, with the choice of their supercell (96 atoms): 37 s on 4 vCPUs (Intel Xeon).", "HSE06 single point with band energies, 2 runs (8 atoms, bands at 3 k-points): 98 s (75 k-points) and 1.7 min (5×5×5 k-mesh) on 4 vCPUs (Intel Xeon).", "HSE06 single point with band energies, 2 runs (8 atoms, 12 k-points, bands at 3 k-points): 37 to 51 s each on 16 vCPUs (Intel Xeon).", "icet and the learned potential PET-MAD, search for a special quasirandom structure, and its relaxation to start DFT from (96 atoms): 32 s on 4 vCPUs (Intel Xeon).", "HSE06 single point with unfolded bands (96 atoms, 1 k-point, bands at 1 k-point): 16 min on 32 vCPUs (AMD EPYC).", "HSE06 single point with unfolded bands (96 atoms, 1 k-point, bands at 1 k-point): 24 min on 60 vCPUs (Intel Xeon).", "Together these used 36 vCPU-hours.", "Of these, the runs added for a random alloy's supercell (methods run: r²SCAN, a learned potential, HSE06, r²SCAN+SOC) used 35 vCPU-hours.", "A calculation may also rest on runs that weren't added for it.", "Its runs, timed or not, include those on its pure end members."]}}